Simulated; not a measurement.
{"formula": "Ba2CuTeO6", "space_group": "P-1", "property": "the paramagnet's gap, local moment and mass enhancement, from its frontier d bands alone", "method": {"name": "DMFT on the frontier bands, starting from the crystal as relaxed in r²SCAN", "program": "w2dynamics 1.1.5; Quantum ESPRESSO 7.5; our DFT code; TRIQS 4.0.2", "settings": {"bands": "r2scan", "kelvin": 600}, "run_in": "r²SCAN+DMFT on the frontier bands at 600 K", "by_quantity": ["band gap: r²SCAN+DMFT on the frontier bands at 600 K, paramagnetic"], "in_general": "Dynamical mean-field theory, by quantum Monte Carlo without magnetic order, on only the r²SCAN d bands at the Fermi level, which must stand apart. U and J come from the constrained RPA, raised by 15% (PBEsol's by 30%) where only some d orbitals count. Only density–density terms are kept. Correlations between atoms, spin–orbit coupling and other bands, which may narrow a gap, are left out. Quantum ESPRESSO gives the bands, our DFT code U and J, w2dynamics the impurity's solution, and TRIQS the lattice sums. Our own scripts choose the bands, run the loop, fit the self-energy, and derive gaps, masses and γ.", "caveats": ["The gap is found from a self-energy that is continued from imaginary frequencies, so gaps that differ by under about 0.4 eV may differ only by noise.", "Whether and by how much the calculated U and J are raised was chosen here to suit measured gaps and heat capacities, perhaps including this crystal's."]}, "caution": "Some of these results are doubtful; see the notes after them.", "structure": {"cell": {"a": 5.722, "b": 5.878, "c": 10.138, "alpha": 74.19, "beta": 88.72, "gamma": 61.06}, "sites": [["Ba", "2i", 0.1278, 0.7388, 0.3772], ["Ba", "2i", 0.2929, 0.4345, 0.8517], ["Cu", "2i", 0.3962, 0.1837, 0.2152], ["Te", "1a", 0, 0, 0], ["Te", "1f", 0.5, 0, 0.5], ["O", "2i", 0.1547, 0.6386, 0.1251], ["O", "2i", 0.1622, 0.0957, 0.1268], ["O", "2i", 0.1665, 0.1998, 0.3757], ["O", "2i", 0.328, 0.8826, 0.9105], ["O", "2i", 0.3709, 0.2756, 0.5931], ["O", "2i", 0.3798, 0.7963, 0.6418]], "relaxed_in": "r²SCAN", "starting_structure": "a calculated one from the Open Quantum Materials Database"}, "values": {"paramagnet's_state_by_DMFT_on_the_frontier_bands_(insulator_semimetal_bad_metal_damped_metal_or_Fermi_liquid)": "insulator", "paramagnet's_gap_by_DMFT_on_the_frontier_bands_in_eV": 2.1, "gap_clear_of_the_other_bands_in_DMFT_on_the_frontier_bands": false, "mass_enhancement_by_DMFT_on_the_frontier_bands": null, "electronic_heat_capacity_coefficient_γ_by_DMFT_on_the_frontier_bands_per_formula_unit_in_mJ/(mol_K²)": null, "paramagnet's_lasting_local_moment_along_one_axis_by_DMFT_on_the_frontier_bands_in_μB": 1.0, "instantaneous_local_moment_along_one_axis_by_DMFT_on_the_frontier_bands_in_μB": 1.0}, "notes_on_the_results": {"notes": ["DMFT of the paramagnet at 600 K, by w2dynamics and TRIQS on Cu's dx²−y² bands alone, which in Quantum ESPRESSO's r²SCAN (with PBEsol's pseudopotentials) without spin are 0.79 eV wide and hold 1 electron in one orbital on each Cu. U = 2.6 eV comes from the constrained RPA, by our DFT code, whose 2.2 eV is raised by 15%, since it screens too much. That raise was chosen to suit known oxides, and near a Mott transition it decides whether there is a gap. Our DFT code gives the width as 0.70 eV, but the results rest on Quantum ESPRESSO's.", "The paramagnet is an insulator, with a gap of 2.1 eV, where the bands have none. That counts these bands alone. In r²SCAN the nearest others lie 0.4 eV below the Fermi level and 2.0 eV above it, so some may fall within the gap and narrow it.", "The number of electrons on each Cu fluctuates by ±0.07.", "Its moment is 1.00 μB at any instant, as a root mean square along one axis, and 0.99 μB of that lasts rather than being screened. The states peak at roughly −1.2 and +1.4 eV from the middle of the gap. The gap is found from a self-energy that is continued from imaginary frequencies, so gaps that differ by under about 0.4 eV may differ only by noise."], "on_the_method": {"caveats": ["The paramagnet is an insulator, with a gap of 2.1 eV, where the bands have none. That counts these bands alone."]}}, "run_times": {"this_calculation": ["Quantum ESPRESSO, r²SCAN ground state and orbital-projected bands (20 atoms): 24 min on 16 vCPUs (AMD EPYC)."]}}